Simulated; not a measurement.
{"formula": "CaReO3", "space_group": "Imm2", "property": "relaxed structure and formation energy", "method": {"name": "r²SCAN", "program": "our DFT code", "known_error": "On oxides and halides in our tests, it missed measured formation enthalpies by 0.07 eV per atom and volumes by 1% on average. Its competing phases and elements may have used any of our builds. Put on one zero, their energies agreed within 0.13 meV per atom in nine of ten, but about one magnetic run in fifty ended in another state."}, "notes": ["A learned potential took the relaxation's first steps, and DFT finished it. No distortion of lower symmetry was looked for, except any that an order of spins or orbitals brings, so the crystal may be unstable against one.", "The values with spin–orbit coupling rest on a further run, with no atom moved. All the others leave it out. In our tests on six compounds, our DFT code and VASP differed by 0.01 eV per atom on average in the coupling's effect on the formation energy.", "The hull is built from a list of measured and predicted phases of these elements, in the same method. Most of those were relaxed by a learned potential and then loosely by DFT, which in a few left the potential's cell as it was.", "In our tests the cohesive energies of 22 transition metals missed by 0.4 eV per atom on average, and a compound carries its elements' errors in proportion.", "A label such as O1 counts that element's sites, in the structure's order.", "The formation energy is relative to fcc Ca, hcp Re and O₂ molecules.", "The gap in r²SCAN is typically 20 to 30% too narrow, by our tests."], "values": {"formation_energy_eV_per_atom": -2.275, "energy_above_hull_meV_per_atom": 84, "cohesive_energy_eV_per_atom": 5.9, "band_gap_eV": 1.65, "gap_is_direct": true, "least_direct_gap_eV": 1.65, "density_g_per_cm3": 5.79, "volume_Å3_per_atom": 15.74, "magnetic_order": "none", "formation_energy_with_spin_orbit_eV_per_atom": -2.26, "band_gap_with_spin_orbit_eV": 1.58, "least_direct_gap_with_spin_orbit_eV": 1.58, "dimensions_of_bonding": 3, "is_polar": true, "nearest_neighbours_Å": {"Re–O": 1.8, "Ca–O": 2.38}, "neighbours": {"Ca": "6 O (4 at 2.38 and 2 at 2.41 Å) [CaO₆ trigonal prism]", "Re": "3 O (1 at 1.80 and 2 at 1.81 Å) and 1 Re at 2.29 Å [ReO₃, with angles of 111 and 121°]", "O1": "1 Re at 1.80 Å and 2 Ca at 2.41 Å", "O2": "1 Re at 1.81 Å and 2 Ca at 2.38 Å"}, "shortest_distances_of_other_pairs_Å": {"Ca–Re": 3.46, "Ca–Ca": 3.63}, "lowest_mixture_of_other_formulas": [{"formula": "Ca5Re2O12", "space_group": "R-3c", "share_of_atoms": 0.76, "formation_energy_eV_per_atom": -2.693, "structure_is_from": "the Materials Project"}, {"formula": "ReO2", "space_group": "Pbcn", "share_of_atoms": 0.18, "formation_energy_eV_per_atom": -1.644, "structure_is_from": "the Materials Project"}, {"formula": "Re", "share_of_atoms": 0.06}], "energy_above_that_mixture_meV_per_atom": 67}, "structure": {"cell": {"a": 6.115, "b": 10.146, "c": 5.072}, "sites": [["Ca", "4d", 0, 0.1787, 0], ["Re", "4c", 0.313, 0, 0.4866], ["O", "4c", 0.229, 0, 0.1455], ["O", "8e", 0.2496, 0.344, 0.1444]], "relaxed_in": "r²SCAN", "before_relaxation": {"source": "a calculated one from the Alexandria database", "space_group": "Imm2", "cell": {"a": 6.176, "b": 10.213, "c": 5.196}, "sites": [["Ca", "4d", 0, 0.1783, 0], ["Re", "4c", 0.312, 0, 0.4898], ["O", "4c", 0.2273, 0, 0.1527], ["O", "8e", 0.2473, 0.3437, 0.1498]]}}, "notes_on_the_results": {"notes": ["Through its 6 O, Ca shares an edge with 1 Ca, and corners with 4 Ca (Ca–O–Ca 125°) and 6 Re. Through its 3 O, Re shares corners with 6 Ca.", "The crystal lies 84 meV per atom above another structure of this formula, one from our own calculations in space group Cmcm. That structure has a formation energy of −2.359 eV per atom and 13.8 Å³ per atom, and is listed with 20 atoms in its primitive cell. On its own mesh of k-points, that structure's gap is 1.0 eV in r²SCAN.", "The relaxed crystal is itself among the listed phases, one from Alexandria.", "No moments survive from a start with parallel spins.", "The band gap is direct, at the zone-boundary point k = (0.5, 0.5, 0.5). Here k is in the reciprocal axes of the conventional cell."]}, "run_times": {"relaxation_and_ground_state": ["The learned potential PET-MAD, first guess at the structure, which DFT may not use (10 atoms): 7 s on 4 vCPUs (AMD EPYC).", "Our DFT code, r²SCAN single point, 3 runs (10 atoms): from 7 s (48 k-points) to 20 s (72 k-points, spin-polarised) on 4 vCPUs (Intel Xeon), summing to 46 s.", "Our DFT code, r²SCAN relaxation (10 atoms, 72 k-points, 5 steps): 24 s on 4 vCPUs (Intel Xeon).", "Our DFT code, r²SCAN single point with band energies, 2 runs (10 atoms, 72 k-points): 12 s (bands at 19 k-points) and 31 s (bands at 81 k-points) on 4 vCPUs (Intel Xeon).", "Our DFT code, r²SCAN+SOC single point with band energies (10 atoms, 48 k-points, bands at 10 k-points): 20 s on 4 vCPUs (Intel Xeon).", "Together these used 9.3 vCPU-minutes."]}}